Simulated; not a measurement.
{"formula": "BaPb2(CO3)2F2", "space_group": "R-3m", "property": "quasiparticle band gap", "method": {"name": "G₀W₀ from r²SCAN, without phonons or spin–orbit coupling, but for the values that name the coupling", "program": "dft", "known_error": "In our tests on nine simple compounds of Tl, Pb or Bi, G₀W₀ from r²SCAN was 0.3 eV too wide on average with spin–orbit coupling."}, "notes": ["For the gap with spin–orbit coupling, each band edge is moved as the coupling moves it in r²SCAN.", "Excitons absorb light below this gap: by some tens of meV in a covalent semiconductor, by up to several tenths of an eV in an oxide, and by 1 to 4 eV where molecular ions or separate groups, such as NO₂⁻ or VO₄³⁻, hold them.", "The DFT code gives the quasiparticle levels, and our own scripts extrapolate them in plane waves and k-points and interpolate them onto a denser mesh of k-points.", "Coordinates of k are in the reciprocal axes of the conventional cell."], "values": {"band_gap_eV": 6.5, "gap_type": "indirect, but nearly direct", "valence_top_at": "near k = (0.42, 0.17, 0.5)", "conduction_bottom_at": "zone-boundary point k = (0, 0.5, 1)", "least_direct_gap_eV": 6.52, "least_direct_gap_at": "zone-boundary point k = (0, 0.5, 1)", "numerical_error_eV": 0.09, "quasiparticle_weight_at_valence_top": 0.8, "quasiparticle_weight_at_conduction_bottom": 0.84, "gap_between_the_same_states_in_r²SCAN_eV": 4.73, "gap_between_the_same_states_with_bare_exchange_eV": 12.3, "band_gap_with_spin_orbit_eV": 6.08, "conduction_bottom_with_spin_orbit_at": "near k = (0.34, 0.35, 0.06)", "least_direct_gap_with_spin_orbit_eV": 6.12}, "structure": {"cell": {"a": 5.149, "c": 23.158}, "sites": [["Ba", "3a", 0, 0, 0], ["Pb", "6c", 0, 0, 0.2149], ["C", "6c", 0, 0, 0.4299], ["O", "18h", 0.1442, 0.8558, 0.5691], ["F", "6c", 0, 0, 0.3106]], "relaxed_in": "r²SCAN+rVV10", "starting_structure": "a measured one from the Crystallography Open Database"}, "ground_state": {"method": "r²SCAN+rVV10", "program": "dft", "energy_above_hull_meV_per_atom": 0, "band_gap_eV": 4.69, "band_gap_with_spin_orbit_eV": 4.29, "magnetic_order": "none"}, "notes_on_the_results": {"notes": ["G₀W₀ starts from r²SCAN without rVV10, whose gap on this structure is 4.73 eV.", "Other k-points, in another valley or along a flat band, lie so near an edge in energy that whether the gap is direct is too close to tell. Taken at face value, the valence band is about as high at a point near k = (0.19, 0.4, 1) as at a point near k = (0.42, 0.17, 0.5), and the conduction band is about as high at a point near k = (0.31, 0.35, 1) as at the zone-boundary point k = (0, 0.5, 1).", "On 32 k-points, with the screening and the empty bands cut off at 100 eV, G₀W₀'s gap is an unconverged 6.06 eV. Extrapolating the mesh, from 16 and 32 points, changes that by 0.00 eV. Extrapolating the basis, by runs with harder PAW files and cutoffs of up to 260 eV on a coarser mesh, and by a remainder that is fitted to higher cutoffs in small cells, changes it by +0.45 eV. An edge lies between the mesh's points, where the correction is interpolated. The numerical error is about ±0.09 eV, mostly from the basis."]}, "run_times": {"this_property": ["G₀W₀@r²SCAN quasiparticle energies with their ground state, 5 runs (13 atoms): from 4 s (4 k-points, 451 bands, 100 eV screening cutoff) to 18 s (4 k-points, 909 bands, 165 eV screening cutoff) on 4 vCPUs (AMD EPYC), summing to 62 s.", "G₀W₀@r²SCAN quasiparticle energies with their ground state (13 atoms, 4 k-points, 1,743 bands, 260 eV screening cutoff): 18 s on 16 vCPUs (AMD EPYC).", "r²SCAN+rVV10 single point with band energies, 2 runs (13 atoms, 49 k-points): 5 s (bands at 2 k-points) and 6 s (bands at 3 k-points) on 4 vCPUs.", "r²SCAN single point, 2 runs (13 atoms): 7 s (49 k-points) and 12 s (196 k-points) on 4 vCPUs (AMD EPYC).", "r²SCAN single point with band energies, 3 runs (13 atoms, 49 k-points): from 10 s (bands at 30 k-points) to 13 s (bands at 52 k-points) on 4 vCPUs (AMD EPYC), summing to 35 s.", "r²SCAN+SOC single point with band energies (13 atoms, 49 k-points, with a search for the band edges over many further k-points): 15 s on 16 vCPUs (AMD EPYC).", "r²SCAN single point with band energies (13 atoms, 49 k-points, bands at 3 k-points): 7 s on 4 vCPUs (AMD EPYC).", "Together these used 18 vCPU-minutes."]}}